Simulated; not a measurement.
{"formula": "Sc5Au2Ga2", "space_group": "Cmce", "property": "orbital make-up of the electronic states", "method": {"name": "r²SCAN, with Löwdin's projections of the states", "program": "our DFT code", "known_error": "In our tests on 61 crystals, our DFT code and VASP agreed within 0.05 eV on a centre and 1 point on a share nine times in ten, but another choice of orbitals often changes a share by 10 to 60% of itself, and typically moves a centre by 0.1 eV, or by 0.3 for an early metal's d and 0.7 for a metal's p."}, "notes": ["Our DFT code projects the states on free atoms' orbitals, made orthogonal by Löwdin's method, and our own script averages over energy, so counts and shares are approximate.", "A shell's centre is the mean energy of the middle 80% of its filled states, over all its element's atoms, and its marks are the means around their 10% and 90% points. Its count includes its share of the bonds, so a formally empty shell has one too.", "Energies are from the Fermi level, and states are counted down to −12 eV, or −17 for Sc 3d, Ga 4s and Ga 4p. A shell may have gaps between its marks, so its centre is a mean and needn't be a level. Weight in a distant band can pull a mark far out, and the centre too.", "Densities of states are of both spins, and are converged to about 5%, except beside narrow peaks and in dips. Those at the Fermi level are averaged over about 0.1 eV, so beside a steep edge they take in its tail.", "The rest of the states lies in shells that aren't named, such as most elements' outer s, or in no orbital, as between the atoms. Most metals' empty p shells aren't projected on, so their neighbours' counts and shares take in part of that weight.", "The d shell of Sc is wide enough to take in part of the neighbours' states, so its weight in the filled states and at the Fermi level can be too high.", "These states are calculated without spin–orbit coupling, which would split Au 5d."], "values": {"filled_shells": {"Sc 3d": {"electrons_per_atom": 1.8, "centre_eV": -1.7, "lower_mark_eV": -5.3, "upper_mark_eV": -0.3}, "Au 5d": {"electrons_per_atom": 9.6, "centre_eV": -5.11, "lower_mark_eV": -5.5, "upper_mark_eV": -4.5}, "Ga 4s": {"electrons_per_atom": 1.2, "centre_eV": -6.44, "lower_mark_eV": -8.2, "upper_mark_eV": -3.5}, "Ga 4p": {"electrons_per_atom": 2.8, "centre_eV": -1.94, "lower_mark_eV": -5.4, "upper_mark_eV": -0.4}}, "states_at_the_fermi_level_per_eV_per_atom": 0.59, "mean_states_per_eV_per_atom_in_ranges_from_the_fermi_level": {"−1.5 to 0 eV": 0.73, "−0.3 to 0 eV": 0.62, "0 to 0.3 eV": 0.69, "0 to 1.5 eV": 0.87}, "shares_at_the_fermi_level_percent": {"Sc 3d": 70, "Ga 4p": 7, "Au 5d": 2, "the rest": 21}, "states_at_the_fermi_level_per_eV_per_atom_of_its_element": {"Sc 3d": 0.74, "Au 5d": 0.061, "Ga 4s": 0.01, "Ga 4p": 0.18}}, "structure": {"cell": {"a": 14.732, "b": 7.083, "c": 7.083}, "sites": [["Sc", "4a", 0, 0, 0], ["Sc", "16g", 0.1359, 0.1803, 0.3271], ["Au", "8d", 0.2105, 0, 0], ["Ga", "8f", 0, 0.1238, 0.624]], "relaxed_in": "r²SCAN", "starting_structure": "a calculated one from the Alexandria database"}, "ground_state": {"method": "r²SCAN", "program": "our DFT code", "energy_above_hull_meV_per_atom": 30, "magnetic_order": "none"}, "notes_on_the_results": {"notes": ["Within 1.5 eV of the Fermi level the density of states, per eV and atom and averaged over about 0.1 eV, is highest (1.15) at −0.35 eV. It stays above half of that from −1.18 to −0.18 eV. Within 1.5 eV of the Fermi level it is lowest (0.42) at the lower end of that range."]}, "run_times": {"this_property": ["Our DFT code, r²SCAN single point with density of states (18 atoms, 180 k-points, 1,210-point k-mesh for the density of states): 75 s on 16 vCPUs (Intel Xeon)."]}}